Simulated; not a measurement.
{"formula": "Cu2MoO5", "space_group": "C2/m", "property": "shifts of the vibrations at Γ with pressure", "method": {"name": "harmonic modes at Γ, from force constants by displacements in r²SCAN, in cells with 2% less and more volume, with the shape and atoms relaxed, in the same magnetic order", "program": "The DFT code, with our own scripts for the modes and their slopes", "known_error": "We haven't tested a magnet's slopes against measurement, but in 14 insulators without moments, half of 62 measured slopes, all under 10 cm⁻¹ per GPa, were met within 0.4."}, "notes": ["A Grüneisen parameter is −d ln ν/d ln V, and a slope is that times the frequency over the bulk modulus, both at zero pressure and 0 K.", "In our tests, two codes' Grüneisen parameters differed by up to 0.15 for lines above 170 cm⁻¹, and mostly by up to 0.4 for those from 90 to 150, and none under 90 was compared. For a line near 90 cm⁻¹ that pressure softens fast, they were −5.9 and −4.4.", "Polar modes are taken at their transverse frequencies.", "The magnetic order lowers the symmetry, and so splits some lines. Their means are given.", "The cell's angles change too, so the axes' changes needn't add up to the volume's.", "The remaining notes are on the crystal's structure and ground state.", "r²SCAN can choose the wrong magnetic order, or give one to a crystal that really has none."], "caution": "The crystal's structure or ground state is in some doubt; see the notes after the results.", "structure": {"cell": {"a": 9.504, "b": 6.497, "c": 8.074, "beta": 121.23}, "sites": [["Cu", "4e", 0.25, 0.25, 0], ["Cu", "4i", 0.0578, 0, 0.1992], ["Mo", "4i", 0.4089, 0, 0.69], ["O", "4i", 0.1548, 0, 0.0345], ["O", "4i", 0.2584, 0, 0.4409], ["O", "4i", 0.319, 0, 0.8304], ["O", "8j", 0.0361, 0.2748, 0.7523]], "relaxed_in": "r²SCAN", "starting_structure": "a calculated one from the Open Quantum Materials Database"}, "values": {"highest_mode_slope_cm-1_per_GPa": 5.1, "highest_mode_gruneisen_parameter": 0.28, "least_gruneisen_parameter_of_modes_from_50_cm-1": -0.7, "modes": [{"frequency_cm-1": 64, "symmetry": "Bg", "allowed_in": "Raman", "gruneisen_parameter": -0.1, "slope_cm-1_per_GPa": -0.2, "kinetic_energy_and_motion": "O 54%, Mo 46%"}, {"frequency_cm-1": 71, "symmetry": "Au", "allowed_in": "infrared", "gruneisen_parameter": 3.6, "slope_cm-1_per_GPa": 5.1, "kinetic_energy_and_motion": "O 62%, Cu 23%"}, {"frequency_cm-1": 89, "symmetry": "Ag", "allowed_in": "Raman", "gruneisen_parameter": 2.7, "slope_cm-1_per_GPa": 4.8, "kinetic_energy_and_motion": "Mo 61%, O 34%"}, {"frequency_cm-1": 94, "symmetry": "Bu", "allowed_in": "infrared", "gruneisen_parameter": 2.0, "slope_cm-1_per_GPa": 3.8, "kinetic_energy_and_motion": "O 56%, Cu 33%"}, {"frequency_cm-1": 100, "symmetry": "Au", "allowed_in": "infrared", "gruneisen_parameter": 0.9, "slope_cm-1_per_GPa": 1.8, "kinetic_energy_and_motion": "Cu 93%"}, {"frequency_cm-1": 110, "symmetry": "Bg", "allowed_in": "Raman", "gruneisen_parameter": 0.3, "slope_cm-1_per_GPa": 0.6, "kinetic_energy_and_motion": "Cu 93%"}, {"frequency_cm-1": 115, "symmetry": "Ag", "allowed_in": "Raman", "gruneisen_parameter": 3.6, "slope_cm-1_per_GPa": 8.1, "kinetic_energy_and_motion": "O 66%, Mo 30%"}, {"frequency_cm-1": 120, "symmetry": "Bu", "allowed_in": "infrared", "gruneisen_parameter": 1.7, "slope_cm-1_per_GPa": 4.1, "kinetic_energy_and_motion": "Cu 45%, O 28%, Mo 27%"}, {"frequency_cm-1": 142, "symmetry": "Au", "allowed_in": "infrared", "gruneisen_parameter": 0.1, "slope_cm-1_per_GPa": 0.2, "kinetic_energy_and_motion": "Cu 79%, O 20%"}, {"frequency_cm-1": 150, "symmetry": "Bu", "allowed_in": "infrared", "gruneisen_parameter": 0.4, "slope_cm-1_per_GPa": 1.2, "kinetic_energy_and_motion": "Cu 78%, O 22%"}, {"frequency_cm-1": 150, "symmetry": "Ag", "allowed_in": "Raman", "gruneisen_parameter": 0.9, "slope_cm-1_per_GPa": 2.7, "kinetic_energy_and_motion": "Cu 67%, Mo 17%, O 16%"}, {"frequency_cm-1": 162, "symmetry": "Au", "allowed_in": "infrared", "gruneisen_parameter": -0.7, "slope_cm-1_per_GPa": -2.1, "kinetic_energy_and_motion": "O 53%, Cu 46%"}, {"frequency_cm-1": 177, "symmetry": "Bg", "allowed_in": "Raman", "gruneisen_parameter": 0.17, "slope_cm-1_per_GPa": 0.6, "kinetic_energy_and_motion": "O 100%"}, {"frequency_cm-1": 207, "symmetry": "Bg", "allowed_in": "Raman", "gruneisen_parameter": 1.01, "slope_cm-1_per_GPa": 4.1, "kinetic_energy_and_motion": "O 76%, Mo 20%"}, {"frequency_cm-1": 208, "symmetry": "Au", "allowed_in": "infrared", "gruneisen_parameter": 0.59, "slope_cm-1_per_GPa": 2.4, "kinetic_energy_and_motion": "Cu 55%, O 44%"}, {"frequency_cm-1": 214, "symmetry": "Ag", "allowed_in": "Raman", "gruneisen_parameter": 0.88, "slope_cm-1_per_GPa": 3.7, "kinetic_energy_and_motion": "Cu 46%, O 38%, Mo 16%"}, {"frequency_cm-1": 221, "symmetry": "Bu", "allowed_in": "infrared", "gruneisen_parameter": 0.05, "slope_cm-1_per_GPa": 0.2, "kinetic_energy_and_motion": "Cu 88%"}, {"frequency_cm-1": 242, "symmetry": "Au", "allowed_in": "infrared", "gruneisen_parameter": 0.22, "slope_cm-1_per_GPa": 1.1, "kinetic_energy_and_motion": "O 62%, Cu 21%, Mo 16%"}, {"frequency_cm-1": 260, "symmetry": "Bu", "allowed_in": "infrared", "gruneisen_parameter": 0.35, "slope_cm-1_per_GPa": 1.8, "kinetic_energy_and_motion": "Cu 54%, Mo 26%, O 20%"}, {"frequency_cm-1": 262, "symmetry": "Ag", "allowed_in": "Raman", "gruneisen_parameter": 0.67, "slope_cm-1_per_GPa": 3.4, "kinetic_energy_and_motion": "Cu 45%, O 41%"}, {"frequency_cm-1": 288, "symmetry": "Bu", "allowed_in": "infrared", "gruneisen_parameter": -0.06, "slope_cm-1_per_GPa": -0.3, "kinetic_energy_and_motion": "O 88%"}, {"frequency_cm-1": 300, "symmetry": "Bu", "allowed_in": "infrared", "gruneisen_parameter": 0.85, "slope_cm-1_per_GPa": 5.0, "kinetic_energy_and_motion": "Cu 68%, Mo 16%, O 16%"}, {"frequency_cm-1": 315, "symmetry": "Ag", "allowed_in": "Raman", "gruneisen_parameter": 0.25, "slope_cm-1_per_GPa": 1.6, "kinetic_energy_and_motion": "O 91%"}, {"frequency_cm-1": 320, "symmetry": "Bg", "allowed_in": "Raman", "gruneisen_parameter": 0.19, "slope_cm-1_per_GPa": 1.2, "kinetic_energy_and_motion": "O 99%"}, {"frequency_cm-1": 338, "symmetry": "Au", "allowed_in": "infrared", "gruneisen_parameter": 0.28, "slope_cm-1_per_GPa": 1.9, "kinetic_energy_and_motion": "O 90%"}, {"frequency_cm-1": 341, "symmetry": "Bu", "allowed_in": "infrared", "gruneisen_parameter": 0.61, "slope_cm-1_per_GPa": 4.1, "kinetic_energy_and_motion": "O 88%"}, {"frequency_cm-1": 348, "symmetry": "Ag", "allowed_in": "Raman", "gruneisen_parameter": 0.49, "slope_cm-1_per_GPa": 3.3, "kinetic_energy_and_motion": "O 86%"}, {"frequency_cm-1": 352, "symmetry": "Bg", "allowed_in": "Raman", "gruneisen_parameter": 0.08, "slope_cm-1_per_GPa": 0.6, "kinetic_energy_and_motion": "O 91%"}, {"frequency_cm-1": 371, "symmetry": "Ag", "allowed_in": "Raman", "gruneisen_parameter": 0.13, "slope_cm-1_per_GPa": 0.9, "kinetic_energy_and_motion": "O 83%"}, {"frequency_cm-1": 387, "symmetry": "Au", "allowed_in": "infrared", "gruneisen_parameter": -0.37, "slope_cm-1_per_GPa": -2.8, "kinetic_energy_and_motion": "O 72%, Cu 22%"}, {"frequency_cm-1": 411, "symmetry": "Bu", "allowed_in": "infrared", "gruneisen_parameter": -0.09, "slope_cm-1_per_GPa": -0.7, "kinetic_energy_and_motion": "O 81%, Cu 16%"}, {"frequency_cm-1": 453, "symmetry": "Bg", "allowed_in": "Raman", "gruneisen_parameter": 1.13, "slope_cm-1_per_GPa": 10.1, "kinetic_energy_and_motion": "O 96%"}, {"frequency_cm-1": 457, "symmetry": "Ag", "allowed_in": "Raman", "gruneisen_parameter": 1.17, "slope_cm-1_per_GPa": 10.6, "kinetic_energy_and_motion": "O 91%"}, {"frequency_cm-1": 475, "symmetry": "Bu", "allowed_in": "infrared", "gruneisen_parameter": 1.48, "slope_cm-1_per_GPa": 13.8, "kinetic_energy_and_motion": "O 87%"}, {"frequency_cm-1": 504, "symmetry": "Au", "allowed_in": "infrared", "gruneisen_parameter": 1.52, "slope_cm-1_per_GPa": 15.1, "kinetic_energy_and_motion": "O 86%"}, {"frequency_cm-1": 524, "symmetry": "Bu", "allowed_in": "infrared", "gruneisen_parameter": 0.7, "slope_cm-1_per_GPa": 7.2, "kinetic_energy_and_motion": "O 88%"}, {"frequency_cm-1": 536, "symmetry": "Ag", "allowed_in": "Raman", "gruneisen_parameter": 0.85, "slope_cm-1_per_GPa": 8.9, "kinetic_energy_and_motion": "O 94%"}, {"frequency_cm-1": 759, "symmetry": "Au", "allowed_in": "infrared", "gruneisen_parameter": 0.11, "slope_cm-1_per_GPa": 1.6, "kinetic_energy_and_motion": "O 80%, Mo 20%; stretches Mo–O"}, {"frequency_cm-1": 760, "symmetry": "Bg", "allowed_in": "Raman", "gruneisen_parameter": 0.04, "slope_cm-1_per_GPa": 0.7, "kinetic_energy_and_motion": "O 79%, Mo 20%; stretches Mo–O"}, {"frequency_cm-1": 784, "symmetry": "Ag", "allowed_in": "Raman", "gruneisen_parameter": -0.08, "slope_cm-1_per_GPa": -1.2, "kinetic_energy_and_motion": "O 82%, Mo 18%; stretches Mo–O"}, {"frequency_cm-1": 801, "symmetry": "Bu", "allowed_in": "infrared", "gruneisen_parameter": 0.0, "slope_cm-1_per_GPa": 0.0, "kinetic_energy_and_motion": "O 84%, Mo 16%; stretches Mo–O"}, {"frequency_cm-1": 878, "symmetry": "Bu", "allowed_in": "infrared", "gruneisen_parameter": 0.02, "slope_cm-1_per_GPa": 0.3, "kinetic_energy_and_motion": "O 84%, Mo 16%; stretches Mo–O"}, {"frequency_cm-1": 886, "symmetry": "Ag", "allowed_in": "Raman", "gruneisen_parameter": 0.07, "slope_cm-1_per_GPa": 1.2, "kinetic_energy_and_motion": "O 81%, Mo 19%; stretches Mo–O"}, {"frequency_cm-1": 925, "symmetry": "Ag", "allowed_in": "Raman", "gruneisen_parameter": 0.25, "slope_cm-1_per_GPa": 4.5, "kinetic_energy_and_motion": "O 97%; stretches Mo–O"}, {"frequency_cm-1": 934, "symmetry": "Bu", "allowed_in": "infrared", "gruneisen_parameter": 0.28, "slope_cm-1_per_GPa": 5.1, "kinetic_energy_and_motion": "O 95%; stretches Mo–O"}], "bulk_modulus_GPa": 51, "percent_change_of_axes_for_1_percent_of_volume": {"a": 0.27, "b": 0.4, "c": 0.63}}, "ground_state": {"method": "r²SCAN", "program": "dft", "energy_above_hull_meV_per_atom": 31, "magnetic_order": "antiferromagnetic"}, "notes_on_the_results": {"notes": ["A separate calculation of its harmonic spectrum, by frozen waves, found no imaginary mode at its own wavevectors.", "The remaining notes are on the crystal's structure and ground state.", "In its magnetic order, a distortion shifts atoms by up to 0.02 Å, which is averaged out in the structure that is given.", "Without a U, the gap in r²SCAN of a compound with moments on an open d shell can be several times too narrow."]}, "run_times": {"this_property": ["r²SCAN relaxation in a fixed cell, 7 runs (32 atoms, 100 k-points, spin-polarised): from 51 s to 1.8 min (both of those: 5 steps) on 16 vCPUs, summing to 9.8 min.", "r²SCAN finite-difference Γ-point phonons with their ground state, 3 runs (32 atoms, 60 k-points, spin-polarised): 22 to 23 min each on 16 vCPUs (AMD EPYC), summing to 68 min.", "Together these used 21 vCPU-hours."]}}